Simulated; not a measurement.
{"material": "monolayer WS₂ on W(111)", "family": "contacts to monolayer semiconductors", "design": {"channel": "WS2", "contact": "W", "face": "(111)"}, "system": "monolayer WS₂ on W(111)", "channel": "WS₂", "contact": "W", "contact_structure": "bcc", "contact_face": "(111)", "method": "One unstrained sheet on a slab of the contact, relaxed in r²SCAN+rVV10 by our DFT code, with 0.1 eV of Gaussian smearing, from a structure that the learned potential PET-MAD had chosen and relaxed. The free sheet's HSE06 band edges, with spin–orbit shifts from r²SCAN in VASP, are placed by the electrostatic potential at the sheet's innermost atoms. The values are the cells' weighted mean.", "check_against_measurements": {"summary": "Against published spectra of 18 monolayers on clean conductors (such as those of Bruix et al.), hole barriers were 0.20 eV off (root mean square, and 0.64 at worst), and the change from one channel to another 0.13 eV off, while three monolayer transistors' electron barriers (Xing et al. and Liu et al.) were 0.16 to 0.63 eV under the calculated ones. The change from one contact to another is much less sure: in those spectra it was 0.23 eV off, no better than predicting no change (0.20), and in devices, mostly of thicker flakes that were calculated as one sheet, it was 0.34 eV off against 0.42, a gain that rests on one laboratory's series, with only 5 of 14 large calculated changes measured at half their size or more. One more measured contact gave no result, as its relaxation didn't settle. A later comparison, with one spectrum each of MoSSe, WSSe, PtTe₂, phosphorene, arsenene and PbI₂ (such as that of Sakano et al.), was worse: their hole barriers were 0.38 eV off (0.73 for phosphorene), and a change of channel 0.41 eV, against 0.73 for predicting none. Beyond those, only the dichalcogenides of Mo and W, PtSe₂, InSe and GaSe were compared. The other properties, the metallic compounds and most of the other contacts weren't.", "properties": {"electron barrier": {"bar": "missed, with an error of 0.23 eV in a change of contact in spectra, against 0.20 for predicting no change, though it met the bar in devices and, over all the spectra, for a change of channel", "least_change_taken_as_resolved": "0.45 eV"}, "hole barrier": {"bar": "missed, with an error of 0.23 eV in a change of contact in spectra, against 0.20 for predicting no change, though it met the bar in devices and, over all the spectra, for a change of channel", "least_change_taken_as_resolved": "0.45 eV"}}, "failed": {"a barrier's change between two contacts, against spectra": "an error in a change of 0.23 eV, against a bar of 0.40 and 0.20 for predicting no change, though it beat that against devices"}}, "limits": "This is an ideal, clean and static contact to an undoped sheet, unlike a metal that is evaporated straight onto one. The free sheet's edges are moved rigidly, which leaves out the contact's screening of the gap and the mixing of their states. Barriers read from transistors can be far lower. Only pure Fe, Co and Ni have spin, and no charge density wave is looked for, though a contact's free top layer can relax into one. The sheet can shift one thin slab's work function by up to about 0.3 eV.", "caution": "Some of these results are doubtful; see the notes after them.", "definitions": "The electron barrier is the sheet's conduction edge less the Fermi level, and the hole barrier the Fermi level less its valence edge. The spacing is between the two facing planes of atoms. The work of separation parts the two without letting either relax.", "free_sheet": {"structure": "2H", "lattice_A": [3.17, 3.17], "ionisation_energy_eV": 5.89, "electron_affinity_eV": 3.823}, "values": {"electron_barrier_eV": 0.737, "hole_barrier_eV": 1.33, "work_function_of_slab_underside_eV": 4.226, "vacuum_level_change_on_adding_sheet_eV": 0.326, "rigid_work_of_separation_J_per_m2": 1.674, "spacing_between_outer_planes_A": 2.018}, "cells": [{"contact_thickness": "9 planes", "contact_strains": [-0.0338, -0.0338], "area_A2": 113.1, "weight": 0.5, "values": {"electron_barrier_eV": 0.752, "hole_barrier_eV": 1.314, "work_function_of_slab_underside_eV": 4.218, "vacuum_level_change_on_adding_sheet_eV": 0.349, "rigid_work_of_separation_J_per_m2": 1.691, "spacing_between_outer_planes_A": 2.006}, "largest_force_eV_per_A": 0.004, "structure_from_learned_potential": {"cell_A": [[-3.17, 10.98, 0.0], [-7.924, -8.235, 0.0], [0.0, 0.0, 26.602]], "symbols": ["W", "S", "S", "W", "S", "S", "W", "S", "S", "W", "S", "S", "W", "S", "S", "W", "S", "S", "W", "S", "S", "W", "S", "S", "W", "S", "S", "W", "S", "S", "W", "S", "S", "W", "S", "S", "W", "S", "S", "W", "W", "W", "W", "W", "W", "W", "W", "W", "W", "W", "W", "W", "W", "W", "W", "W", "W", "W", "W", "W", "W", "W", "W", "W", "W", "W", "W", "W", "W", "W", "W", "W", "W", "W", "W", "W", "W", "W", "W", "W", "W", "W", "W", "W", "W", "W", "W", "W", "W", "W", "W", "W", "W", "W", "W", "W", "W", "W", "W", "W", "W", "W"], "positions_A": [[-7.447, -5.881, 18.028], [-7.425, -4.025, 19.573], [-7.41, -4.084, 16.436], [-9.004, -3.138, 18.005], [-9.016, -1.282, 19.539], [-9.062, -1.301, 16.458], [-10.636, -0.355, 18.006], [-10.652, 1.456, 19.574], [-10.608, 1.498, 16.434], [-5.846, -3.113, 17.978], [-5.846, -1.275, 19.517], [-5.883, -1.308, 16.311], [-7.42, -0.359, 17.96], [-7.425, 1.429, 19.556], [-7.491, 1.509, 16.381], [-9.033, 2.363, 18.03], [-9.035, 4.189, 19.602], [-9.033, 4.187, 16.474], [-4.28, -0.386, 17.928], [-4.265, 1.416, 19.514], [-4.282, 1.462, 16.303], [-5.859, 2.333, 17.975], [-5.859, 4.155, 19.571], [-5.922, 4.172, 16.434], [-7.456, 5.104, 18.028], [-7.448, 6.962, 19.557], [-7.488, 6.868, 16.381], [-1.136, -0.38, 17.978], [-1.136, 1.432, 19.554], [-1.033, 1.444, 16.377], [-2.687, 2.318, 17.955], [-2.69, 4.158, 19.537], [-2.685, 4.212, 16.453], [-4.302, 5.078, 18.005], [-4.309, 6.94, 19.541], [-4.272, 6.913, 16.455], [-5.904, 7.861, 17.961], [-5.896, 9.682, 19.518], [-5.853, 9.667, 16.31], [0.002, -0.03, 14.23], [-2.49, 3.524, 14.157], [-4.301, -0.388, 14.417], [-6.143, -4.301, 14.226], [-4.983, 7.064, 14.158], [-6.769, 3.159, 14.229], [-8.6, -0.782, 14.154], [-8.832, 1.7, 13.324], [-8.149, -5.75, 13.325], [-2.059, -1.419, 13.373], [-7.018, 5.619, 13.324], [-2.717, 6.012, 13.319], [-4.536, 2.064, 13.37], [-6.313, -1.822, 13.37], [-6.566, 0.654, 12.458], [-9.056, 4.183, 12.458], [-2.943, 8.496, 12.458], [-4.754, 4.575, 12.458], [-8.377, -3.268, 12.458], [-2.264, 1.046, 12.458], [-4.075, -2.876, 12.458], [-4.302, -0.392, 11.51], [-6.792, 3.137, 11.51], [-8.603, -0.784, 11.51], [-2.49, 3.529, 11.51], [-6.113, -4.313, 11.51], [0.0, 0.0, 11.51], [-4.981, 7.058, 11.51], [-2.038, -1.438, 10.558], [-4.528, 2.091, 10.558], [-6.339, -1.83, 10.558], [-8.15, -5.751, 10.558], [-7.018, 5.62, 10.558], [-8.83, 1.699, 10.558], [-2.717, 6.013, 10.558], [-2.943, 8.496, 9.602], [-2.264, 1.046, 9.602], [-4.075, -2.876, 9.602], [-9.056, 4.183, 9.602], [-4.754, 4.575, 9.602], [-6.566, 0.654, 9.602], [-8.377, -3.268, 9.602], [-8.603, -0.784, 8.645], [0.0, 0.0, 8.645], [-4.981, 7.058, 8.645], [-6.792, 3.137, 8.645], [-2.49, 3.529, 8.645], [-4.302, -0.392, 8.645], [-6.113, -4.313, 8.645], [-6.339, -1.83, 7.779], [-8.83, 1.699, 7.779], [-2.717, 6.013, 7.779], [-4.528, 2.091, 7.779], [-8.15, -5.751, 7.779], [-2.038, -1.438, 7.779], [-7.018, 5.62, 7.779], [-4.075, -2.876, 7.0], [-6.566, 0.654, 7.0], [-8.377, -3.268, 7.0], [-2.264, 1.046, 7.0], [-9.056, 4.183, 7.0], [-2.943, 8.496, 7.0], [-4.754, 4.575, 7.0]]}, "structure_after_dft": {"cell_A": [[-3.17, 10.98, 0.0], [-7.924, -8.235, 0.0], [0.0, 0.0, 26.602]], "symbols": ["W", "S", "S", "W", "S", "S", "W", "S", "S", "W", "S", "S", "W", "S", "S", "W", "S", "S", "W", "S", "S", "W", "S", "S", "W", "S", "S", "W", "S", "S", "W", "S", "S", "W", "S", "S", "W", "S", "S", "W", "W", "W", "W", "W", "W", "W", "W", "W", "W", "W", "W", "W", "W", "W", "W", "W", "W", "W", "W", "W", "W", "W", "W", "W", "W", "W", "W", "W", "W", "W", "W", "W", "W", "W", "W", "W", "W", "W", "W", "W", "W", "W", "W", "W", "W", "W", "W", "W", "W", "W", "W", "W", "W", "W", "W", "W", "W", "W", "W", "W", "W", "W"], "positions_A": [[-7.448, -5.903, 17.967], [-7.418, -4.036, 19.506], [-7.448, -4.092, 16.386], [-9.024, -3.15, 17.975], [-9.0, -1.279, 19.488], [-9.095, -1.33, 16.428], [-10.639, -0.362, 17.975], [-10.673, 1.47, 19.508], [-10.611, 1.474, 16.386], [-5.856, -3.085, 17.902], [-5.851, -1.264, 19.432], [-5.983, -1.389, 16.064], [-7.406, -0.371, 17.861], [-7.437, 1.415, 19.467], [-7.521, 1.514, 16.253], [-9.043, 2.378, 17.967], [-9.05, 4.183, 19.554], [-9.05, 4.182, 16.395], [-4.298, -0.392, 17.867], [-4.272, 1.39, 19.43], [-4.318, 1.564, 16.066], [-5.849, 2.306, 17.903], [-5.891, 4.134, 19.506], [-5.925, 4.186, 16.386], [-7.492, 5.092, 17.967], [-7.462, 6.963, 19.466], [-7.505, 6.841, 16.251], [-1.181, -0.396, 17.904], [-1.16, 1.425, 19.467], [-1.033, 1.446, 16.254], [-2.72, 2.292, 17.86], [-2.713, 4.125, 19.489], [-2.71, 4.234, 16.427], [-4.321, 5.08, 17.975], [-4.346, 6.957, 19.489], [-4.254, 6.902, 16.427], [-5.93, 7.88, 17.861], [-5.934, 9.676, 19.43], [-5.766, 9.63, 16.072], [-0.002, -0.001, 14.274], [-2.474, 3.534, 14.2], [-4.3, -0.392, 14.579], [-6.113, -4.312, 14.273], [-4.985, 7.042, 14.202], [-6.79, 3.136, 14.274], [-8.615, -0.772, 14.2], [-8.846, 1.702, 13.398], [-8.14, -5.738, 13.398], [-2.059, -1.425, 13.498], [-7.012, 5.605, 13.398], [-2.717, 6.013, 13.397], [-4.529, 2.066, 13.497], [-6.317, -1.818, 13.497], [-6.566, 0.654, 12.526], [-9.056, 4.183, 12.526], [-2.943, 8.496, 12.526], [-4.754, 4.575, 12.526], [-8.377, -3.268, 12.526], [-2.264, 1.046, 12.526], [-4.075, -2.876, 12.526], [-4.302, -0.392, 11.57], [-6.792, 3.137, 11.57], [-8.603, -0.784, 11.57], [-2.49, 3.529, 11.57], [-6.113, -4.313, 11.57], [0.0, 0.0, 11.57], [-4.981, 7.058, 11.57], [-2.038, -1.438, 10.602], [-4.528, 2.091, 10.602], [-6.339, -1.83, 10.602], [-8.15, -5.751, 10.602], [-7.018, 5.62, 10.602], [-8.83, 1.699, 10.602], [-2.717, 6.013, 10.602], [-2.943, 8.496, 9.681], [-2.264, 1.046, 9.681], [-4.075, -2.876, 9.681], [-9.056, 4.183, 9.681], [-4.754, 4.575, 9.681], [-6.566, 0.654, 9.681], [-8.377, -3.268, 9.681], [-8.603, -0.784, 8.652], [0.0, 0.0, 8.652], [-4.981, 7.058, 8.652], [-6.792, 3.137, 8.652], [-2.49, 3.529, 8.652], [-4.302, -0.392, 8.652], [-6.113, -4.313, 8.652], [-6.339, -1.83, 7.873], [-8.83, 1.699, 7.873], [-2.717, 6.013, 7.873], [-4.528, 2.091, 7.873], [-8.15, -5.751, 7.873], [-2.038, -1.438, 7.873], [-7.018, 5.62, 7.873], [-4.075, -2.876, 7.092], [-6.566, 0.654, 7.092], [-8.377, -3.268, 7.092], [-2.264, 1.046, 7.092], [-9.056, 4.183, 7.092], [-2.943, 8.496, 7.092], [-4.754, 4.575, 7.092]]}}, {"contact_thickness": "10 planes", "contact_strains": [-0.0338, -0.0338], "area_A2": 113.1, "weight": 0.5, "values": {"electron_barrier_eV": 0.721, "hole_barrier_eV": 1.345, "work_function_of_slab_underside_eV": 4.234, "vacuum_level_change_on_adding_sheet_eV": 0.303, "rigid_work_of_separation_J_per_m2": 1.657, "spacing_between_outer_planes_A": 2.031}, "largest_force_eV_per_A": 0.022, "structure_from_learned_potential": {"cell_A": [[-3.17, 10.98, 0.0], [-7.924, -8.235, 0.0], [0.0, 0.0, 27.539]], "symbols": ["W", "S", "S", "W", "S", "S", "W", "S", "S", "W", "S", "S", "W", "S", "S", "W", "S", "S", "W", "S", "S", "W", "S", "S", "W", "S", "S", "W", "S", "S", "W", "S", "S", "W", "S", "S", "W", "S", "S", "W", "W", "W", "W", "W", "W", "W", "W", "W", "W", "W", "W", "W", "W", "W", "W", "W", "W", "W", "W", "W", "W", "W", "W", "W", "W", "W", "W", "W", "W", "W", "W", "W", "W", "W", "W", "W", "W", "W", "W", "W", "W", "W", "W", "W", "W", "W", "W", "W", "W", "W", "W", "W", "W", "W", "W", "W", "W", "W", "W", "W", "W", "W", "W", "W", "W", "W", "W", "W", "W"], "positions_A": [[-8.819, 3.57, 18.942], [-8.836, 5.381, 20.509], [-8.79, 5.422, 17.37], [-10.412, 6.291, 18.911], [-10.414, 8.102, 20.488], [-10.309, 8.115, 17.311], [-11.964, 8.989, 18.888], [-11.966, 10.828, 20.472], [-11.961, 10.884, 17.388], [-7.217, 6.288, 18.966], [-7.218, 8.115, 20.539], [-7.216, 8.112, 17.41], [-8.8, 9.024, 18.963], [-8.777, 10.881, 20.508], [-8.764, 10.822, 17.372], [-10.356, 11.767, 18.94], [-10.369, 13.622, 20.474], [-10.415, 13.604, 17.394], [-5.639, 9.03, 18.964], [-5.631, 10.888, 20.492], [-5.67, 10.792, 17.315], [-7.198, 11.792, 18.913], [-7.197, 13.63, 20.451], [-7.236, 13.597, 17.246], [-8.773, 14.546, 18.896], [-8.777, 16.334, 20.492], [-8.844, 16.413, 17.318], [-2.485, 9.003, 18.94], [-2.492, 10.865, 20.476], [-2.453, 10.837, 17.389], [-4.087, 11.786, 18.894], [-4.079, 13.607, 20.451], [-4.035, 13.592, 17.242], [-5.632, 14.518, 18.861], [-5.617, 16.321, 20.448], [-5.636, 16.368, 17.236], [-7.212, 17.238, 18.91], [-7.211, 19.06, 20.506], [-7.275, 19.076, 17.37], [-0.005, 0.007, 15.093], [-2.49, 3.534, 15.349], [-4.331, -0.38, 15.159], [-6.11, -4.342, 15.164], [-4.959, 7.08, 15.163], [-6.786, 3.14, 15.087], [-8.603, -0.793, 15.092], [-8.83, 1.698, 14.257], [-8.172, -5.732, 14.31], [-2.038, -1.439, 14.261], [-7.021, 5.622, 14.26], [-2.725, 5.985, 14.306], [-4.501, 2.1, 14.305], [-6.338, -1.829, 14.261], [-6.566, 0.654, 13.397], [-9.056, 4.183, 13.397], [-2.943, 8.496, 13.397], [-4.754, 4.575, 13.397], [-8.377, -3.268, 13.397], [-2.264, 1.046, 13.397], [-4.075, -2.876, 13.397], [-4.302, -0.392, 12.454], [-6.792, 3.137, 12.454], [-8.603, -0.784, 12.454], [-2.49, 3.529, 12.454], [-6.113, -4.313, 12.454], [0.0, 0.0, 12.454], [-4.981, 7.058, 12.454], [-2.038, -1.438, 11.501], [-4.528, 2.091, 11.501], [-6.339, -1.83, 11.501], [-8.15, -5.751, 11.501], [-7.018, 5.62, 11.501], [-8.83, 1.699, 11.501], [-2.717, 6.013, 11.501], [-2.943, 8.496, 10.548], [-2.264, 1.046, 10.548], [-4.075, -2.876, 10.548], [-9.056, 4.183, 10.548], [-4.754, 4.575, 10.548], [-6.566, 0.654, 10.548], [-8.377, -3.268, 10.548], [-8.603, -0.784, 9.6], [0.0, 0.0, 9.6], [-4.981, 7.058, 9.6], [-6.792, 3.137, 9.6], [-2.49, 3.529, 9.6], [-4.302, -0.392, 9.6], [-6.113, -4.313, 9.6], [-6.339, -1.83, 8.63], [-8.83, 1.699, 8.63], [-2.717, 6.013, 8.63], [-4.528, 2.091, 8.63], [-8.15, -5.751, 8.63], [-2.038, -1.438, 8.63], [-7.018, 5.62, 8.63], [-4.075, -2.876, 7.774], [-6.566, 0.654, 7.774], [-8.377, -3.268, 7.774], [-2.264, 1.046, 7.774], [-9.056, 4.183, 7.774], [-2.943, 8.496, 7.774], [-4.754, 4.575, 7.774], [-4.981, 7.058, 7.0], [-4.302, -0.392, 7.0], [-6.113, -4.313, 7.0], [-3.17, 10.98, 7.0], [-6.792, 3.137, 7.0], [-8.603, -0.784, 7.0], [-2.49, 3.529, 7.0]]}, "structure_after_dft": {"cell_A": [[-3.17, 10.98, 0.0], [-7.924, -8.235, 0.0], [0.0, 0.0, 27.539]], "symbols": ["W", "S", "S", "W", "S", "S", "W", "S", "S", "W", "S", "S", "W", "S", "S", "W", "S", "S", "W", "S", "S", "W", "S", "S", "W", "S", "S", "W", "S", "S", "W", "S", "S", "W", "S", "S", "W", "S", "S", "W", "W", "W", "W", "W", "W", "W", "W", "W", "W", "W", "W", "W", "W", "W", "W", "W", "W", "W", "W", "W", "W", "W", "W", "W", "W", "W", "W", "W", "W", "W", "W", "W", "W", "W", "W", "W", "W", "W", "W", "W", "W", "W", "W", "W", "W", "W", "W", "W", "W", "W", "W", "W", "W", "W", "W", "W", "W", "W", "W", "W", "W", "W", "W", "W", "W", "W", "W", "W", "W"], "positions_A": [[-8.831, 3.556, 18.901], [-8.865, 5.384, 20.441], [-8.811, 5.406, 17.322], [-10.468, 6.277, 18.849], [-10.443, 8.093, 20.413], [-10.32, 8.107, 17.201], [-12.003, 8.956, 18.803], [-11.999, 10.795, 20.417], [-11.994, 10.888, 17.352], [-7.235, 6.3, 18.906], [-7.243, 8.103, 20.495], [-7.243, 8.103, 17.333], [-8.809, 8.998, 18.906], [-8.787, 10.869, 20.44], [-8.796, 10.81, 17.322], [-10.387, 11.752, 18.9], [-10.365, 13.619, 20.418], [-10.447, 13.577, 17.353], [-5.686, 9.012, 18.906], [-5.653, 10.88, 20.414], [-5.702, 10.766, 17.201], [-7.213, 11.811, 18.848], [-7.214, 13.637, 20.377], [-7.331, 13.52, 17.025], [-8.769, 14.535, 18.804], [-8.802, 16.317, 20.412], [-8.877, 16.417, 17.201], [-2.511, 9.003, 18.9], [-2.534, 10.876, 20.419], [-2.456, 10.828, 17.352], [-4.125, 11.797, 18.805], [-4.127, 13.596, 20.377], [-3.969, 13.555, 17.031], [-5.659, 14.509, 18.814], [-5.633, 16.291, 20.377], [-5.677, 16.454, 17.02], [-7.215, 17.202, 18.846], [-7.245, 19.037, 20.44], [-7.292, 19.075, 17.322], [-0.009, -0.016, 15.113], [-2.49, 3.529, 15.498], [-4.301, -0.384, 15.194], [-6.12, -4.317, 15.195], [-4.975, 7.054, 15.195], [-6.802, 3.153, 15.112], [-8.584, -0.784, 15.112], [-8.83, 1.699, 14.308], [-8.177, -5.737, 14.41], [-2.035, -1.452, 14.309], [-7.032, 5.625, 14.309], [-2.716, 5.983, 14.41], [-4.502, 2.107, 14.411], [-6.328, -1.82, 14.309], [-6.566, 0.654, 13.474], [-9.056, 4.183, 13.474], [-2.943, 8.496, 13.474], [-4.754, 4.575, 13.474], [-8.377, -3.268, 13.474], [-2.264, 1.046, 13.474], [-4.075, -2.876, 13.474], [-4.302, -0.392, 12.477], [-6.792, 3.137, 12.477], [-8.603, -0.784, 12.477], [-2.49, 3.529, 12.477], [-6.113, -4.313, 12.477], [0.0, 0.0, 12.477], [-4.981, 7.058, 12.477], [-2.038, -1.438, 11.568], [-4.528, 2.091, 11.568], [-6.339, -1.83, 11.568], [-8.15, -5.751, 11.568], [-7.018, 5.62, 11.568], [-8.83, 1.699, 11.568], [-2.717, 6.013, 11.568], [-2.943, 8.496, 10.572], [-2.264, 1.046, 10.572], [-4.075, -2.876, 10.572], [-9.056, 4.183, 10.572], [-4.754, 4.575, 10.572], [-6.566, 0.654, 10.572], [-8.377, -3.268, 10.572], [-8.603, -0.784, 9.667], [0.0, 0.0, 9.667], [-4.981, 7.058, 9.667], [-6.792, 3.137, 9.667], [-2.49, 3.529, 9.667], [-4.302, -0.392, 9.667], [-6.113, -4.313, 9.667], [-6.339, -1.83, 8.622], [-8.83, 1.699, 8.622], [-2.717, 6.013, 8.622], [-4.528, 2.091, 8.622], [-8.15, -5.751, 8.622], [-2.038, -1.438, 8.622], [-7.018, 5.62, 8.622], [-4.075, -2.876, 7.854], [-6.566, 0.654, 7.854], [-8.377, -3.268, 7.854], [-2.264, 1.046, 7.854], [-9.056, 4.183, 7.854], [-2.943, 8.496, 7.854], [-4.754, 4.575, 7.854], [-4.981, 7.058, 7.078], [-4.302, -0.392, 7.078], [-6.113, -4.313, 7.078], [-3.17, 10.98, 7.078], [-6.792, 3.137, 7.078], [-8.603, -0.784, 7.078], [-2.49, 3.529, 7.078]]}}], "notes_on_the_results": {"notes": ["a bond in the sheet has changed by over 10%, so the barriers only say where the free sheet's edges would lie"]}, "run_times": ["starting structure from the learned potential PET-MAD, 2 runs (102 to 109 atoms): 71 to 98 s each on 16 vCPUs (AMD EPYC).", "r²SCAN+rVV10 relaxation in our DFT code, 2 runs (102 to 109 atoms): 370 to 1,771 s each on 60 vCPUs (AMD EPYC, Intel Xeon).", "r²SCAN+rVV10 single point in our DFT code, 2 runs (102 to 109 atoms): 171 to 196 s each on 60 vCPUs (AMD EPYC).", "r²SCAN+rVV10 single points on the whole and its two parts in our DFT code, 2 runs (102 to 109 atoms): 119 to 175 s each on 60 vCPUs (AMD EPYC)."]}